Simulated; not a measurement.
{"formula": "Si", "space_group": "Fd-3m", "property": "relaxed structure and formation energy", "method": {"name": "r²SCAN", "program": "dft", "known_error": "On elements in our tests, it missed measured volumes by 1.5% on average. Its competing phases and elements may have used one too. Put on one zero, their energies agreed within 0.13 meV per atom in nine of ten, but about one magnetic run in fifty ended in another state."}, "notes": ["A learned potential took the relaxation's first steps, and DFT finished it. No distortion of lower symmetry was looked for, except any that an order of spins or orbitals brings, so the crystal may be unstable against one.", "The hull is built from a list of measured and predicted phases of these elements, in the same method. Most of those were relaxed by a learned potential and then loosely by DFT, which in a few left the potential's cell as it was.", "A label such as Si1 counts that element's sites, in the structure's order.", "A crystal with this formula and space group has been made, but this one began from another, predicted structure, and needn't have the same arrangement of atoms.", "The formation energy is relative to diamond Si.", "The gap in r²SCAN is typically 20 to 30% too narrow, by our tests."], "structure": {"origin_choice": 2, "cell": {"a": 14.684}, "sites": [["Si", "8a", 0.125, 0.125, 0.125], ["Si", "32e", 0.217, 0.217, 0.217], ["Si", "96g", 0.0675, 0.0675, 0.3705]], "relaxed_in": "r²SCAN", "before_relaxation": {"source": "a calculated one from the Open Quantum Materials Database", "space_group": "Fd-3m", "origin_choice": 2, "cell": {"a": 14.73}, "sites": [["Si", "8a", 0.125, 0.125, 0.125], ["Si", "32e", 0.217, 0.217, 0.217], ["Si", "96g", 0.0675, 0.0675, 0.3704]]}}, "values": {"formation_energy_eV_per_atom": 0.082, "energy_above_hull_meV_per_atom": 82, "cohesive_energy_eV_per_atom": 4.59, "band_gap_eV": 1.5, "gap_is_direct": false, "least_direct_gap_eV": 1.53, "density_g_per_cm3": 2.0, "volume_Å3_per_atom": 23.28, "magnetic_order": "none", "dimensions_of_bonding": 3, "is_polar": false, "nearest_neighbours_Å": {"Si–Si": 2.34}, "neighbours": {"Si1": "4 Si at 2.34 Å [tetrahedron]", "Si2": "4 Si (1 at 2.34 and 3 at 2.36 Å) [tetrahedron]", "Si3": "4 Si (3 at 2.36 and 1 at 2.39 Å) [tetrahedron, angles 106 to 120°]"}}, "measured": ["Measured on Si (diamond, Fd-3m): band gap 1.17 eV.", "Measured on Si (diamond, Fd-3m): band gap 1.14 eV (298 K).", "Measured on Si (phase not stated): band gap 1.12 eV (298 K, indirect, bulk).", "Measured on Si (diamond, Fd-3m): cohesive energy 4.66 eV per atom (0 K).", "Measured on Si (phase not stated): density 2.33 g/cm³ (77 K).", "Measured on Si (diamond type, Fd-3m): density 2.33 g/cm³.", "Measured on Si (diamond, Fd-3m): density 2.329 g/cm³ (300 K).", "Measured on Si (phase not stated): smallest direct gap 3.4 eV (4.2 K, at Γ point).", "Measured on Si (diamond, Fd-3m): smallest direct gap 3.4 eV (approximate).", "Measured on Si (Ia-3): volume 18.26 Å³/atom (diffraction)."], "notes_on_the_results": {"notes": ["Another structure of this formula, a measured one (COD 4104917) in space group Fd-3m too but with its atoms arranged differently, lies 82 meV per atom below the crystal. That structure has a formation energy of 0.000 eV per atom and 20.2 Å³ per atom, and is listed with 2 atoms in its primitive cell. On its own mesh of k-points, that structure's gap is 0.8 eV in r²SCAN (a full calculation, which looks between those k-points, may find it up to 1 eV narrower, or closed).", "No moments survive from a start with parallel spins.", "The band gap is indirect, from L to Γ. The least direct gap lies at L."]}, "run_times": {"relaxation_and_ground_state": ["The learned potential PET-MAD, first guess at the structure, which DFT may not use (34 atoms): 17 s on 4 vCPUs (AMD EPYC).", "r²SCAN single point, 2 runs (34 atoms): 18 s (16 k-points, spin-polarised) and 19 s (4×4×4 k-mesh) on 4 vCPUs (AMD EPYC).", "r²SCAN relaxation (34 atoms, 16 k-points, 4 steps): 7 s on 16 vCPUs (AMD EPYC).", "r²SCAN single point with band energies (34 atoms, 16 k-points, bands at 8 k-points): 7 s on 16 vCPUs (AMD EPYC).", "r²SCAN single point with band energies (34 atoms, 16 k-points, bands at 5 k-points): 13 s on 4 vCPUs (AMD EPYC).", "Together these used 8.2 vCPU-minutes."]}}